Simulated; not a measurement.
{"formula": "BaMgPtAg", "space_group": "R3m", "property": "optical response and colour of a metal", "method": {"name": "r²SCAN", "program": "dft", "known_error": "In our tests on 21 metals, its reflectance near 633 nm missed the measured one by 4 percentage points in the median, but by 19 to 28 in copper, TiN and AuAl₂, and in an earlier test by 38 in VN."}, "notes": ["The spectrum is that of independent particles, without local fields or spin–orbit coupling. The free electrons' damping isn't calculated, but taken as 0.1 eV. The transitions between bands are smeared by 0.1 eV, and their lifetimes, which would smooth peaks and dips, are left out.", "A reflectance is a flat surface's at normal incidence, and the colour is that of its mirror reflection in daylight. They and ε are means over polarisations. The film is free-standing and has that mean ε, and the sunlight is AM1.5G. The sphere is far smaller than the wavelength, and a value for a range is a mean over photon energy. The dip is the lowest clear local minimum from 390 to 750 nm, and its place is only rough.", "r²SCAN puts the filled d bands of Ag too high, so any transitions from them begin too low, in a true metal by some tenths of an eV.", "The lowest plasmon is taken as the first energy at which ε₁ rises through zero with an ε₂ under 2, or under 5 if that zero is sharp. The strongest peak of energy loss can lie far higher."], "structure": {"cell": {"a": 4.642, "c": 16.844}, "sites": [["Ba", "3a", 0, 0, 0], ["Mg", "3a", 0, 0, 0.4882], ["Pt", "3a", 0, 0, 0.8008], ["Ag", "3a", 0, 0, 0.198]], "relaxed_in": "r²SCAN", "starting_structure": "a calculated one from the Alexandria database"}, "values": {"unscreened_plasma_energy_of_free_electrons_eV": 3.93, "least_unscreened_plasma_energy_over_polarisations_eV": 2.77, "polarisation_of_plasmon_and_onset": "across c", "lowest_plasmon_eV": 6.17, "interband_onset_eV": null, "reflectance_percent": {"450 nm": 41, "550 nm": 53, "633 nm": 56, "650 nm": 56}, "permittivity_at_633_nm": {"ε1": -6.6, "ε2": 12}, "dip_in_reflectance": {"wavelength_nm": 460, "reflectance_percent": 40}, "interband_ε2": {"0.5 eV": 40, "0.75 eV": 42, "1 eV": 26, "1.25 eV": 21, "1.5 eV": 17, "2 eV": 11, "3 eV": 9.5, "5 eV": 3.5}, "plasmonic_quality_−ε1/ε2_at_633_nm": 0.58, "colour_CIELAB": {"L*": 77, "a*": 1, "b*": 11, "C*": 11}, "sunlight_absorbed_by_an_opaque_piece_percent": 43, "daylight_through_a_10_nm_film_percent": 46, "width_of_hyperbolic_range_eV": 0.0, "absorption_of_a_small_sphere_in_water_um2_per_um3": {"400 to 700 nm": 24, "700 to 1350 nm": 7.3}, "mean_interband_ε2_from_800_to_2500_nm": 29}, "ground_state": {"method": "r²SCAN", "program": "dft", "energy_above_hull_meV_per_atom": 62, "magnetic_order": "none"}, "notes_on_the_results": {"notes": ["The free electrons' plasma energy is 3.93 eV (4.4 across c and 2.8 along c). The plasmon is given for light polarised across c, where the crystal conducts best. With the transitions between bands, the lowest plasmon lies at 6.17 eV, where that polarisation's ε₁ rises through zero and ε₂, with the free electrons' part, is 2.0. By axis, the lowest plasmons are: 6.17 eV across c and none under 8 eV (a zero at 1.55 eV is too damped) along c.", "Up to 8 eV, the mean ε₂ of the transitions between bands has local peaks of 44 at 0.6 eV and 9.6 at 3.0 eV. For light polarised across c, the ε₂ of the transitions between bands is already over 1 at 0.3 eV, the lowest energy that is looked at, so no onset is given. A clear window, in which it stays under 1 just above the plasmon, is looked for only where the plasmon lies under 5 eV.", "At 633 nm, by axis, ε is −11 + 14i across c and 1.7 + 7.6i along c. Depending on the polarisation, it reflects 67% across c and 34% along c, a contrast of 33 points.", "Between 0.5 and 5 eV, a small sphere of it in water absorbs with its most prominent peak at 4.53 eV, where its cross-section for each volume is 109 μm² per μm³ and ε is −2.2 + 2.8i for the polarisation that absorbs most. The sphere's plasmon needs ε₁ near −3.5 and a small ε₂.", "From 1.55 eV to 3.31 eV, ε₁ is negative for one polarisation and positive for another, and that is the widest of several such stretches. But to count as hyperbolic it has to be larger in size than ε₂ in both, and no such range is 0.05 eV wide. Within that stretch it comes nearest at 2.36 eV, where ε is −5.6 + 6.7i across c and 4.4 + 7.0i along c."]}, "run_times": {"this_property": ["r²SCAN single point with independent-particle optics (4 atoms, 675 k-points, 70 bands, k·p interpolation between the k-points): 43 s on 4 vCPUs (AMD EPYC)."]}}